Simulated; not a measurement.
{"formula": "La2Mn2Ni15", "space_group": "R-3m", "property": "Bader charges", "method": {"name": "r²SCAN, with Bader's analysis of the density", "program": "our DFT code", "known_error": "In our tests on over 100 crystals, our DFT code's and VASP's mean charges of an element differed by 0.01 e in the median, and by about 0.3 e at most, in perchlorates, where our DFT code's match a calculation with all the electrons."}, "notes": ["Sites are numbered by element in the order of the structure's list, and are given only where an element's atoms differ by 0.05 e or more.", "A Bader charge is not an oxidation state: in a salt it's usually smaller, and in an alloy it also counts how the atoms share the space.", "Our own script averages the atoms' charges, and gives any maximum of the density on a bond between two like atoms of a non-metal or metalloid to those atoms.", "Electrons between the atoms, as in an electride, count as an atom's unless the density has a maximum there.", "The remaining notes are on the crystal's structure and ground state.", "r²SCAN can give a metal moments that are too large, or that the real one lacks, and can choose the wrong order."], "structure": {"cell": {"a": 8.386, "c": 12.247}, "sites": [["La", "6c", 0, 0, 0.3483], ["Mn", "6c", 0, 0, 0.1022], ["Ni", "9d", 0.5, 0, 0.5], ["Ni", "18f", 0.2889, 0, 0], ["Ni", "18h", 0.164, 0.836, 0.1765]], "relaxed_in": "r²SCAN", "starting_structure": "a calculated one from the Alexandria database"}, "values": {"mean_charges_e": {"La": 1.46, "Mn": 0.62, "Ni": -0.28}, "charges_of_unlike_sites_e": {"Ni1": -0.3, "Ni2": -0.23, "Ni3": -0.31}, "mean_basin_volumes_Å3": {"La": 19.2, "Mn": 11.1, "Ni": 12.5}}, "ground_state": {"method": "r²SCAN", "program": "our DFT code", "energy_above_hull_meV_per_atom": 45, "magnetic_order": "ferromagnetic"}, "run_times": {"this_property": ["Our DFT code, r²SCAN single point with Bader charges (19 atoms, 400 k-points, spin-polarised): 2.0 min on 16 vCPUs (Intel Xeon)."]}}